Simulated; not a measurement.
{"formula": "La3Ni8Zn", "space_group": "R3m", "property": "optical response and colour of a metal", "method": {"name": "r²SCAN", "program": "dft", "known_error": "In our tests on 21 metals, its reflectance near 633 nm missed the measured one by 4 percentage points in the median, but by 19 to 28 in copper, TiN and AuAl₂, and in an earlier test by 38 in VN."}, "notes": ["The spectrum is that of independent particles, without local fields or spin–orbit coupling. The free electrons' damping isn't calculated, but taken as 0.1 eV. The transitions between bands are smeared by 0.1 eV, and their lifetimes, which would smooth peaks and dips, are left out.", "A reflectance is a flat surface's at normal incidence, and the colour is that of its mirror reflection in daylight. They and ε are means over polarisations. The film is free-standing and has that mean ε, and the sunlight is AM1.5G. The sphere is far smaller than the wavelength, and a value for a range is a mean over photon energy.", "r²SCAN misplaces the f levels of La, so the transitions from or to them are unreliable.", "The lowest plasmon is taken as the first energy at which ε₁ rises through zero with an ε₂ under 2, or under 5 if that zero is sharp. The strongest peak of energy loss can lie far higher. Over 8 eV ε₁ often grazes zero, so the plasmon can be many eV wide, and another zero could have counted. Its energy hasn't been tested against measurement."], "values": {"unscreened_plasma_energy_of_free_electrons_eV": 2.07, "least_unscreened_plasma_energy_over_polarisations_eV": 1.53, "polarisation_of_plasmon_and_onset": "across c", "lowest_plasmon_eV": 12.82, "interband_onset_eV": null, "reflectance_percent": {"450 nm": 53, "550 nm": 56, "633 nm": 55, "650 nm": 55}, "permittivity_at_633_nm": {"ε1": 2.7, "ε2": 25}, "interband_ε2": {"0.5 eV": 63, "0.75 eV": 51, "1 eV": 50, "1.25 eV": 41, "1.5 eV": 30, "2 eV": 24, "3 eV": 17, "5 eV": 10}, "colour_CIELAB": {"L*": 79, "a*": 0, "b*": 2, "C*": 2}, "sunlight_absorbed_by_an_opaque_piece_percent": 41, "daylight_through_a_10_nm_film_percent": 20, "width_of_hyperbolic_range_eV": 0.0, "absorption_of_a_small_sphere_in_water_um2_per_um3": {"400 to 700 nm": 13, "700 to 1350 nm": 4.2}, "mean_interband_ε2_from_800_to_2500_nm": 46}, "structure": {"cell": {"a": 5.039, "c": 24.964}, "sites": [["La", "3a", 0, 0, 0], ["La", "3a", 0, 0, 0.1282], ["La", "3a", 0, 0, 0.5158], ["Ni", "3a", 0, 0, 0.3171], ["Ni", "3a", 0, 0, 0.8186], ["Ni", "9b", 0.1689, 0.8311, 0.3987], ["Ni", "9b", 0.1679, 0.8321, 0.904], ["Zn", "3a", 0, 0, 0.6385]], "relaxed_in": "r²SCAN", "starting_structure": "a calculated one from the Alexandria database"}, "ground_state": {"method": "r²SCAN", "program": "dft", "energy_above_hull_meV_per_atom": 37, "magnetic_order": "none"}, "notes_on_the_results": {"notes": ["The free electrons' plasma energy is 2.07 eV (2.3 across c and 1.5 along c). The plasmon is given for light polarised across c, where the crystal conducts best. That polarisation's ε₁ first rises through zero at 0.24 eV, but with an ε₂ of 125 that is too damped to count as a plasmon. The lowest zero that is sharp, or has little loss, is the plasmon at 12.82 eV.", "For light polarised across c, the ε₂ of the transitions between bands is already over 1 at 0.3 eV, the lowest energy that is looked at, so no onset is given. A clear window, in which it stays under 1 just above the plasmon, is looked for only where the plasmon lies under 5 eV.", "The absorption of a small sphere of it in water has no strong, clear peak between 0.5 and 5 eV, but rises to 52 μm² per μm³ by 5 eV. The sphere's plasmon needs ε₁ near −3.5 and a small ε₂.", "From 1.37 eV to 1.70 eV, ε₁ is negative for one polarisation and positive for another, and that is the widest of several such stretches. But to count as hyperbolic it has to be larger in size than ε₂ in both, and no such range is 0.05 eV wide. Within that stretch it comes nearest at 1.56 eV, where ε is 0.53 + 29i across c and −3.8 + 27i along c."]}, "run_times": {"this_property": ["r²SCAN single point with independent-particle optics (12 atoms, 392 k-points, 228 bands, k·p interpolation between the k-points): 4.2 min on 4 vCPUs (AMD EPYC)."]}}